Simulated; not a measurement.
{"material": "amorphous Ge₃₄As₂₈Te₃₈", "nominal_atomic_percent": {"As": 28.0, "Ge": 34.0, "Te": 38.0}, "how_its_cells_were_made": "A learned potential (a NEP) cooled 6 melts of about 100 atoms (starting temperature 1200 K) at 0.7 K/ps, under 0.3 GPa, and another, PET-MAD, annealed them. VASP, in r²SCAN+rVV10 without spin, then relaxed each glass's atoms and volume at 0 K. The melts were cooled under a load, which was chosen to bring six trial glasses near their measured densities. So fast a quench leaves more disorder than a real glass has, and the composition may really crystallise or unmix.", "cell": "Number 3 of 6. One cell's values scatter about the glass's.", "atoms_in_the_cell": {"As": 28, "Ge": 34, "Te": 38}, "structure": {"method": "A learned potential's quench, last relaxed in r²SCAN+rVV10 by our DFT code.", "cubic_cell_side_angstrom": 14.473, "positions_angstrom": {"As": [[0.26, 11.42, 6.5], [8.35, 9.94, 6.1], [14.43, 2.68, 11.64], [10.17, 11.36, 7.07], [14.09, 14.46, 9.37], [9.53, 6.05, 10.13], [8.8, 0.31, 5.33], [10.9, 1.57, 4.77], [9.47, 8.46, 9.49], [4.69, 0.31, 11.51], [9.48, 8.32, 1.85], [13.93, 5.03, 12.22], [11.6, 4.55, 12.92], [9.71, 3.17, 8.18], [1.53, 8.55, 2.19], [8.83, 8.96, 14.03], [2.83, 1.96, 4.65], [6.52, 12.29, 10.87], [10.48, 7.83, 7.36], [12.05, 5.68, 0.55], [11.06, 6.79, 11.95], [12.97, 6.63, 10.35], [0.59, 4.97, 0.25], [11.98, 14.15, 8.17], [10.36, 14.35, 10.05], [10.05, 2.31, 10.45], [0.69, 0.92, 5.27], [11.43, 5.87, 8.52]], "Ge": [[2.58, 1.54, 0.48], [6.88, 7.46, 13.91], [9.92, 4.0, 2.64], [11.56, 1.88, 7.19], [9.7, 13.04, 13.41], [4.87, 7.52, 5.67], [5.48, 10.73, 12.66], [2.11, 9.87, 6.98], [4.27, 2.7, 11.78], [7.36, 1.16, 3.47], [11.78, 9.4, 1.58], [3.05, 8.21, 0.09], [10.72, 13.49, 1.52], [0.14, 12.09, 8.89], [7.99, 1.81, 7.08], [12.33, 3.77, 2.12], [13.75, 3.72, 4.17], [0.7, 1.47, 7.68], [9.68, 5.91, 1.11], [5.43, 10.39, 2.06], [7.64, 1.89, 10.74], [3.63, 11.24, 8.39], [2.83, 5.64, 13.9], [6.07, 11.0, 8.76], [0.15, 8.66, 10.46], [1.52, 6.39, 3.61], [1.69, 13.2, 5.6], [0.47, 2.65, 14.08], [12.14, 9.74, 7.19], [10.82, 11.67, 4.72], [2.15, 3.45, 10.82], [7.43, 9.03, 8.26], [3.25, 0.43, 2.73], [7.99, 5.73, 6.69]], "Te": [[5.4, 7.34, 8.21], [3.63, 11.11, 0.16], [2.91, 2.58, 8.48], [5.66, 13.8, 2.71], [12.65, 10.52, 9.82], [6.94, 0.22, 8.83], [3.55, 9.6, 4.78], [7.3, 11.01, 0.1], [9.99, 4.55, 5.18], [12.87, 1.56, 0.79], [6.12, 3.44, 3.68], [2.66, 14.23, 12.99], [6.06, 3.56, 6.44], [3.14, 5.63, 5.59], [6.57, 11.91, 6.34], [4.45, 3.34, 14.35], [8.96, 1.79, 1.52], [7.15, 7.02, 4.52], [1.01, 7.79, 8.03], [13.55, 6.38, 4.5], [2.14, 11.44, 10.49], [14.08, 8.51, 0.46], [8.04, 5.17, 13.64], [8.89, 11.41, 11.33], [6.96, 0.6, 12.95], [1.65, 3.77, 2.7], [5.25, 7.59, 1.54], [2.62, 5.96, 11.25], [5.51, 8.23, 11.85], [11.85, 11.34, 14.26], [8.96, 11.91, 2.91], [6.13, 4.04, 10.53], [3.75, 13.59, 7.16], [11.79, 14.25, 12.22], [1.92, 12.65, 3.02], [12.28, 13.77, 4.07], [12.5, 9.75, 4.07], [13.53, 3.47, 7.79]]}}, "density": {"method": "The volume that VASP's r²SCAN+rVV10 gave after the learned potential's quench.", "known_error": "It was about 4% under the measured density in 32 chalcogenide glasses and films.", "g_per_cm3": 5.16}, "thermal_conductivity": {"method": "Calculated by the harmonic theory of Allen and Feldman, in r²SCAN+rVV10 without spin, by our plane-wave PAW DFT code. That relaxed the cell's atoms again at its volume, to 0.003 eV/Å, and found its force constants by perturbation theory, at 300 eV and Γ. They were interpolated to 4×4×4 wavevectors, with the long-ranged forces of the Born charges. A mode's diffusivity sums its couplings to the others by the heat flux, and we gave that sum's delta function a Gaussian's standard deviation of 0.38 meV, which is four spacings of the lower half of the modes. The modes have Bose–Einstein statistics, and the structure is frozen at every temperature. Anharmonicity, the long free paths of sound waves, any electrons' heat and a film's interfaces are left out.", "known_error": "It usually reads low, and it failed its check on changes. For about 35 chalcogenide glasses and films at room temperature, it gave a median of about 0.75 of the measured value, and 0.6 to 1.15 for eight in ten. Most bulk selenides read about 0.7, as did Ge₂Sb₂Te₅, the best-measured film, while one laboratory's films and two Te-rich glasses mostly read high. It followed the changes among bulk Ge–Ga–Se glasses, but among like tellurides it did worse than assuming none. Other temperatures are unchecked, and many such glasses soften or crystallise below 600 K.", "at_300_k_w_per_m_k": 0.149, "along_x_y_and_z_at_300_k_w_per_m_k": [0.167, 0.137, 0.143], "by_temperature_w_per_m_k": {"100 K": 0.136, "150 K": 0.143, "200 K": 0.147, "250 K": 0.148, "300 K": 0.149, "400 K": 0.15, "500 K": 0.15, "600 K": 0.15}}, "dielectric_response": {"method": "Perturbation theory in r²SCAN+rVV10 by our DFT code, on one shifted k-point, with the ions' part from the harmonic modes at Γ. One soft mode can dominate that part in a cell.", "known_error": "These weren't checked against measurements, and defect levels in a quenched cell's gap can inflate them. In 99 chalcogenide cells the electronic constant was a median 6% above that of a method in VASP, and the static one 9%. In this cell, the program warned that the k-points may be too few for this response.", "electronic_dielectric_constant": 15.5, "static_dielectric_constant": 23.0, "mean_born_charges_e": {"As": -0.18, "Ge": 1.74, "Te": -1.43}}, "run_times": ["r²SCAN+rVV10 relaxation, perturbation theory with a field and Allen–Feldman sums in our DFT code (100 atoms): 1,081 s on 16 vCPUs (AMD EPYC)."]}